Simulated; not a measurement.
{"material": "monolayer BiOBr on VS₂", "family": "contacts to monolayer semiconductors", "design": {"channel": "BiOBr", "contact": "VS2", "face": null}, "system": "monolayer BiOBr on VS₂", "channel": "BiOBr", "contact": "VS₂", "contact_structure": "1T", "contact_face": "(0001)", "method": "One unstrained sheet on a slab of the contact, relaxed in r²SCAN+rVV10 by our DFT code, with 0.1 eV of Gaussian smearing, from a structure that the learned potential PET-MAD had chosen and relaxed. The Fermi level and the electrostatic potential are from r²SCAN+rVV10 single points in our DFT code. The work of separation is from r²SCAN+rVV10 single points on the whole and its two parts, in our DFT code. The free sheet's HSE06 band edges, from our DFT code, with spin–orbit shifts from HSE06 runs with and without the coupling in our DFT code, are placed by the electrostatic potential at the sheet's innermost atoms. The values are the cells' weighted mean. The contact's top face has distorted and its underside hasn't, so the change in the vacuum level is counted from that top face, with the sheet removed and the contact's atoms left in place. That face's work function is from a single point on each bare slab, in r²SCAN+rVV10 in our DFT code, and wasn't checked against experiment. The check against measurements used spin–orbit shifts from r²SCAN+rVV10 in VASP, and wasn't repeated with the shifts that are used here.", "check_against_measurements": {"summary": "Against published spectra of 18 monolayers on clean conductors (such as those of Bruix et al.), hole barriers were 0.20 eV off (root mean square, and 0.64 at worst), and the change from one channel to another 0.13 eV off, while three monolayer transistors' electron barriers (Xing et al. and Liu et al.) were 0.16 to 0.63 eV under the calculated ones. The change from one contact to another is much less sure: in those spectra it was 0.23 eV off, no better than predicting no change (0.20), and in devices, mostly of thicker flakes that were calculated as one sheet, it was 0.34 eV off against 0.42, a gain that rests on one laboratory's series, with only 5 of 14 large calculated changes measured at half their size or more. One more measured contact gave no result, as its relaxation didn't settle. A later comparison, with one spectrum each of MoSSe, WSSe, PtTe₂, phosphorene, arsenene and PbI₂ (such as that of Sakano et al.), was worse: their hole barriers were 0.38 eV off (0.73 for phosphorene), and a change of channel 0.41 eV, against 0.73 for predicting none. Beyond those, only the dichalcogenides of Mo and W, PtSe₂, InSe and GaSe were compared. The other properties, the metallic compounds and most of the other contacts weren't.", "properties": {"electron barrier": {"bar": "missed, with an error of 0.23 eV in a change of contact in spectra, against 0.20 for predicting no change, though it met the bar in devices and, over all the spectra, for a change of channel", "least_change_taken_as_resolved": "0.45 eV"}, "hole barrier": {"bar": "missed, with an error of 0.23 eV in a change of contact in spectra, against 0.20 for predicting no change, though it met the bar in devices and, over all the spectra, for a change of channel", "least_change_taken_as_resolved": "0.45 eV"}}, "failed": {"a barrier's change between two contacts, against spectra": "an error in a change of 0.23 eV, against a bar of 0.40 and 0.20 for predicting no change, though it beat that against devices"}}, "limits": "This is an ideal, clean and static contact to an undoped sheet, unlike a metal that is evaporated straight onto one. The free sheet's edges are moved rigidly, which leaves out the contact's screening of the gap and the mixing of their states. Barriers read from transistors can be far lower. Only pure Fe, Co and Ni have spin, and no charge density wave is looked for, though a contact's free top layer can relax into one. The sheet can shift one thin slab's work function by up to about 0.3 eV.", "definitions": "The electron barrier is the sheet's conduction edge less the Fermi level, and the hole barrier the Fermi level less its valence edge. The spacing is between the two facing planes of atoms. The work of separation parts the two without letting either relax.", "free_sheet": {"structure": "matlockite type", "lattice_A": [3.898, 3.898], "ionisation_energy_eV": 7.879, "electron_affinity_eV": 4.886}, "values": {"electron_barrier_eV": 0.726, "hole_barrier_eV": 2.268, "work_function_of_slab_underside_eV": 5.671, "work_function_of_bare_top_face_eV": 5.757, "vacuum_level_change_on_adding_sheet_eV": -0.117, "rigid_work_of_separation_J_per_m2": 0.252, "spacing_between_outer_planes_A": 3.241}, "cells": [{"contact_thickness": "2 layers", "contact_strains": [0.0391, -0.0001], "area_A2": 45.59, "weight": 0.212, "values": {"electron_barrier_eV": 0.745, "hole_barrier_eV": 2.248, "work_function_of_slab_underside_eV": 5.731, "work_function_of_bare_top_face_eV": 5.777, "vacuum_level_change_on_adding_sheet_eV": -0.118, "rigid_work_of_separation_J_per_m2": 0.249, "spacing_between_outer_planes_A": 3.23}, "largest_force_eV_per_A": 0.036, "structure_from_learned_potential": {"cell_A": [[3.898, 3.898, 0.0], [-7.797, 3.898, 0.0], [0.0, 0.0, 31.797]], "symbols": ["Bi", "Br", "Bi", "O", "O", "Br", "Bi", "Br", "Bi", "O", "O", "Br", "Bi", "Br", "Bi", "O", "O", "Br", "S", "S", "S", "S", "S", "V", "V", "V", "V", "V", "S", "S", "S", "S", "S", "S", "S", "S", "S", "S", "V", "V", "V", "V", "V", "S", "S", "S", "S", "S"], "positions_A": [[-8.5, 10.232, 23.189], [-6.55, 12.182, 24.796], [-6.555, 12.179, 20.683], [-8.499, 12.182, 21.931], [-6.551, 10.234, 21.931], [-8.489, 10.243, 19.062], [-4.6, 6.335, 23.188], [-2.652, 8.283, 24.797], [-2.653, 8.283, 20.682], [-4.604, 8.283, 21.932], [-2.652, 6.335, 21.932], [-4.608, 6.324, 19.062], [-4.6, 10.233, 23.188], [-2.653, 12.182, 24.797], [-2.654, 12.182, 20.682], [-4.6, 12.182, 21.933], [-2.653, 10.231, 21.931], [-4.61, 10.225, 19.062], [0.69, 3.035, 15.783], [-0.089, -0.084, 15.784], [-1.664, 5.358, 15.786], [-2.442, 2.248, 15.786], [-4.774, 4.58, 15.787], [-1.132, 3.545, 14.354], [2.015, 4.358, 14.36], [-3.474, 5.89, 14.356], [-4.27, 2.751, 14.346], [1.237, 1.24, 14.361], [-0.587, 1.754, 12.926], [2.53, 2.536, 12.926], [-2.936, 4.085, 12.931], [0.187, 4.866, 12.929], [-6.053, 3.31, 12.929], [0.78, 3.119, 9.861], [0.0, 0.0, 9.861], [-1.559, 5.458, 9.861], [-2.339, 2.339, 9.861], [-4.678, 4.678, 9.861], [-1.04, 3.639, 8.433], [2.079, 4.418, 8.433], [-3.379, 5.978, 8.433], [-4.158, 2.859, 8.433], [1.3, 1.3, 8.433], [-0.52, 1.819, 7.0], [2.599, 2.599, 7.0], [-2.859, 4.158, 7.0], [0.26, 4.938, 7.0], [-5.978, 3.379, 7.0]]}, "structure_after_dft": {"cell_A": [[3.898, 3.898, 0.0], [-7.797, 3.898, 0.0], [0.0, 0.0, 31.797]], "symbols": ["Bi", "Br", "Bi", "O", "O", "Br", "Bi", "Br", "Bi", "O", "O", "Br", "Bi", "Br", "Bi", "O", "O", "Br", "S", "S", "S", "S", "S", "V", "V", "V", "V", "V", "S", "S", "S", "S", "S", "S", "S", "S", "S", "S", "V", "V", "V", "V", "V", "S", "S", "S", "S", "S"], "positions_A": [[-8.501, 10.227, 23.09], [-6.55, 12.178, 24.68], [-6.553, 12.175, 20.587], [-8.499, 12.178, 21.838], [-6.55, 10.229, 21.838], [-8.484, 10.244, 19.016], [-4.601, 6.33, 23.09], [-2.652, 8.278, 24.68], [-2.652, 8.28, 20.586], [-4.605, 8.278, 21.838], [-2.653, 6.331, 21.84], [-4.612, 6.323, 19.003], [-4.601, 10.228, 23.09], [-2.653, 12.177, 24.68], [-2.651, 12.178, 20.586], [-4.6, 12.176, 21.84], [-2.653, 10.224, 21.838], [-4.607, 10.218, 19.003], [0.744, 3.145, 15.779], [0.03, -0.036, 15.781], [-1.695, 5.317, 15.795], [-2.441, 2.244, 15.768], [-4.769, 4.578, 15.766], [-1.278, 3.537, 14.31], [2.308, 4.446, 14.422], [-3.476, 5.757, 14.317], [-4.428, 2.578, 14.257], [1.336, 1.529, 14.422], [-0.508, 1.808, 12.908], [2.59, 2.612, 12.908], [-2.983, 4.036, 12.883], [0.198, 4.842, 12.96], [-6.066, 3.318, 12.962], [0.78, 3.119, 9.974], [0.0, 0.0, 9.974], [-1.559, 5.458, 9.974], [-2.339, 2.339, 9.974], [-4.678, 4.678, 9.974], [-1.04, 3.639, 8.553], [2.079, 4.418, 8.553], [-3.379, 5.978, 8.553], [-4.158, 2.859, 8.553], [1.3, 1.3, 8.553], [-0.52, 1.819, 7.12], [2.599, 2.599, 7.12], [-2.859, 4.158, 7.12], [0.26, 4.938, 7.12], [-5.978, 3.379, 7.12]]}}, {"contact_thickness": "2 layers", "contact_strains": [-0.0001, -0.0104], "area_A2": 121.58, "weight": 0.788, "values": {"electron_barrier_eV": 0.72, "hole_barrier_eV": 2.273, "work_function_of_slab_underside_eV": 5.654, "work_function_of_bare_top_face_eV": 5.752, "vacuum_level_change_on_adding_sheet_eV": -0.117, "rigid_work_of_separation_J_per_m2": 0.253, "spacing_between_outer_planes_A": 3.244}, "largest_force_eV_per_A": 0.025, "structure_from_learned_potential": {"cell_A": [[3.898, 3.898, 0.0], [-15.594, 15.594, 0.0], [0.0, 0.0, 32.002]], "symbols": ["Bi", "Br", "Bi", "O", "O", "Br", "Bi", "Br", "Bi", "O", "O", "Br", "Bi", "Br", "Bi", "O", "O", "Br", "Bi", "Br", "Bi", "O", "O", "Br", "Bi", "Br", "Bi", "O", "O", "Br", "Bi", "Br", "Bi", "O", "O", "Br", "Bi", "Br", "Bi", "O", "O", "Br", "Bi", "Br", "Bi", "O", "O", "Br", "S", "S", "S", "S", "S", "S", "S", "S", "S", "S", "S", "S", "S", "S", "V", "V", "V", "V", "V", "V", "V", "V", "V", "V", "V", "V", "V", "V", "S", "S", "S", "S", "S", "S", "S", "S", "S", "S", "S", "S", "S", "S", "S", "S", "S", "S", "S", "S", "S", "S", "S", "S", "S", "S", "S", "S", "V", "V", "V", "V", "V", "V", "V", "V", "V", "V", "V", "V", "V", "V", "S", "S", "S", "S", "S", "S", "S", "S", "S", "S", "S", "S", "S", "S"], "positions_A": [[-12.976, 18.84, 23.394], [-11.031, 20.786, 25.002], [-11.031, 20.788, 20.889], [-12.978, 20.787, 22.138], [-11.03, 18.837, 22.136], [-12.991, 18.831, 19.266], [-12.979, 22.736, 23.394], [-11.03, 24.685, 25.002], [-11.034, 24.683, 20.89], [-12.979, 24.686, 22.137], [-11.03, 22.737, 22.137], [-12.97, 22.745, 19.271], [-9.08, 14.94, 23.394], [-7.132, 16.889, 25.002], [-7.134, 16.887, 20.889], [-9.079, 16.889, 22.136], [-7.13, 14.94, 22.137], [-9.071, 14.943, 19.27], [-9.079, 18.839, 23.393], [-7.132, 20.786, 25.002], [-7.133, 20.787, 20.888], [-9.081, 20.787, 22.136], [-7.131, 18.84, 22.136], [-9.083, 18.835, 19.266], [-5.18, 11.041, 23.394], [-3.233, 12.99, 25.002], [-3.236, 12.99, 20.889], [-5.182, 12.991, 22.137], [-3.232, 11.042, 22.135], [-5.18, 11.048, 19.269], [-5.178, 14.942, 23.395], [-3.234, 16.888, 25.002], [-3.233, 16.891, 20.89], [-5.182, 16.889, 22.138], [-3.233, 14.939, 22.137], [-5.195, 14.926, 19.269], [-1.281, 7.144, 23.394], [0.664, 9.091, 25.002], [0.665, 9.092, 20.888], [-1.284, 9.091, 22.136], [0.665, 7.143, 22.138], [-1.291, 7.129, 19.265], [-1.282, 11.042, 23.393], [0.665, 12.99, 25.001], [0.664, 12.989, 20.888], [-1.282, 12.99, 22.136], [0.666, 11.04, 22.135], [-1.283, 11.036, 19.267], [0.838, 3.083, 15.962], [0.014, 0.025, 15.958], [-1.386, 5.308, 15.962], [-2.226, 2.242, 15.964], [-3.609, 7.542, 15.956], [-4.444, 4.484, 15.957], [-5.844, 9.759, 15.961], [-6.683, 6.702, 15.96], [-8.061, 12.0, 15.957], [-8.901, 8.933, 15.959], [-10.303, 14.218, 15.962], [-11.13, 11.16, 15.96], [-12.52, 16.455, 15.958], [-13.36, 13.38, 15.961], [-0.934, 3.534, 14.503], [2.138, 4.374, 14.505], [-3.14, 5.783, 14.499], [-0.093, 6.607, 14.506], [-5.385, 7.99, 14.502], [-2.31, 8.842, 14.498], [-7.604, 10.231, 14.5], [-4.555, 11.054, 14.502], [-9.831, 12.457, 14.502], [-6.759, 13.302, 14.499], [-12.071, 14.678, 14.503], [-9.008, 15.506, 14.502], [1.314, 1.327, 14.499], [-11.218, 17.753, 14.499], [-0.463, 1.778, 13.048], [2.604, 2.617, 13.043], [-2.69, 4.005, 13.048], [0.372, 4.84, 13.051], [-4.915, 6.236, 13.042], [-1.85, 7.072, 13.043], [-7.147, 8.46, 13.048], [-4.084, 9.296, 13.046], [-9.369, 10.693, 13.042], [-6.309, 11.526, 13.045], [-11.602, 12.915, 13.049], [-8.536, 13.753, 13.046], [-13.826, 15.146, 13.043], [-10.766, 15.978, 13.048], [0.835, 3.063, 9.916], [0.0, 0.0, 9.916], [-1.392, 5.291, 9.916], [-2.228, 2.228, 9.916], [-3.62, 7.518, 9.916], [-4.455, 4.455, 9.916], [-5.848, 9.746, 9.916], [-6.683, 6.683, 9.916], [-8.075, 11.974, 9.916], [-8.911, 8.911, 9.916], [-10.303, 14.202, 9.916], [-11.138, 11.138, 9.916], [-12.531, 16.429, 9.916], [-13.366, 13.366, 9.916], [-0.928, 3.527, 8.461], [2.135, 4.363, 8.461], [-3.156, 5.755, 8.461], [-0.093, 6.59, 8.461], [-5.384, 7.983, 8.461], [-2.32, 8.818, 8.461], [-7.611, 10.21, 8.461], [-4.548, 11.046, 8.461], [-9.839, 12.438, 8.461], [-6.776, 13.273, 8.461], [-12.067, 14.666, 8.461], [-9.004, 15.501, 8.461], [1.3, 1.3, 8.461], [-11.231, 17.729, 8.461], [-0.464, 1.764, 7.0], [2.599, 2.599, 7.0], [-2.692, 3.991, 7.0], [0.371, 4.827, 7.0], [-4.92, 6.219, 7.0], [-1.856, 7.054, 7.0], [-7.147, 8.447, 7.0], [-4.084, 9.282, 7.0], [-9.375, 10.674, 7.0], [-6.312, 11.51, 7.0], [-11.603, 12.902, 7.0], [-8.54, 13.738, 7.0], [-13.83, 15.13, 7.0], [-10.767, 15.965, 7.0]]}, "structure_after_dft": {"cell_A": [[3.898, 3.898, 0.0], [-15.594, 15.594, 0.0], [0.0, 0.0, 32.002]], "symbols": ["Bi", "Br", "Bi", "O", "O", "Br", "Bi", "Br", "Bi", "O", "O", "Br", "Bi", "Br", "Bi", "O", "O", "Br", "Bi", "Br", "Bi", "O", "O", "Br", "Bi", "Br", "Bi", "O", "O", "Br", "Bi", "Br", "Bi", "O", "O", "Br", "Bi", "Br", "Bi", "O", "O", "Br", "Bi", "Br", "Bi", "O", "O", "Br", "S", "S", "S", "S", "S", "S", "S", "S", "S", "S", "S", "S", "S", "S", "V", "V", "V", "V", "V", "V", "V", "V", "V", "V", "V", "V", "V", "V", "S", "S", "S", "S", "S", "S", "S", "S", "S", "S", "S", "S", "S", "S", "S", "S", "S", "S", "S", "S", "S", "S", "S", "S", "S", "S", "S", "S", "V", "V", "V", "V", "V", "V", "V", "V", "V", "V", "V", "V", "V", "V", "S", "S", "S", "S", "S", "S", "S", "S", "S", "S", "S", "S", "S", "S"], "positions_A": [[-12.992, 18.84, 23.273], [-11.044, 20.789, 24.863], [-11.042, 20.79, 20.769], [-12.992, 20.788, 22.022], [-11.044, 18.837, 22.021], [-13.001, 18.828, 19.182], [-12.994, 22.736, 23.272], [-11.043, 24.687, 24.863], [-11.046, 24.685, 20.769], [-12.992, 24.688, 22.02], [-11.043, 22.739, 22.02], [-12.979, 22.752, 19.199], [-9.095, 14.94, 23.272], [-7.145, 16.891, 24.863], [-7.146, 16.888, 20.769], [-9.092, 16.891, 22.021], [-7.144, 14.94, 22.02], [-9.081, 14.951, 19.196], [-9.094, 18.839, 23.272], [-7.144, 20.788, 24.863], [-7.145, 20.789, 20.769], [-9.097, 20.788, 22.02], [-7.145, 18.842, 22.022], [-9.098, 18.839, 19.188], [-5.196, 11.042, 23.272], [-3.246, 12.991, 24.863], [-3.248, 12.991, 20.769], [-5.197, 12.992, 22.02], [-3.246, 11.045, 22.021], [-5.188, 11.054, 19.195], [-5.194, 14.942, 23.273], [-3.247, 16.89, 24.863], [-3.244, 16.892, 20.768], [-5.197, 16.889, 22.022], [-3.248, 14.94, 22.021], [-5.212, 14.924, 19.179], [-1.296, 7.145, 23.273], [0.652, 9.092, 24.863], [0.654, 9.095, 20.768], [-1.3, 9.092, 22.021], [0.651, 7.144, 22.022], [-1.311, 7.132, 19.181], [-1.297, 11.042, 23.272], [0.652, 12.992, 24.863], [0.652, 12.991, 20.769], [-1.295, 12.992, 22.021], [0.652, 11.04, 22.02], [-1.294, 11.042, 19.19], [0.815, 3.064, 15.931], [0.037, 0.088, 15.94], [-1.386, 5.279, 15.926], [-2.266, 2.187, 15.974], [-3.589, 7.593, 15.927], [-4.368, 4.498, 15.944], [-5.873, 9.703, 15.975], [-6.717, 6.663, 15.96], [-8.01, 12.049, 15.966], [-8.86, 8.926, 15.912], [-10.352, 14.178, 15.977], [-11.132, 11.183, 15.911], [-12.457, 16.465, 15.93], [-13.386, 13.336, 15.955], [-1.092, 3.349, 14.425], [2.003, 4.347, 14.459], [-3.049, 6.015, 14.529], [-0.104, 6.499, 14.465], [-5.614, 7.946, 14.446], [-2.078, 8.87, 14.522], [-7.581, 10.361, 14.506], [-4.624, 10.808, 14.443], [-9.729, 12.464, 14.499], [-6.577, 13.457, 14.543], [-12.1, 14.446, 14.447], [-9.238, 15.414, 14.441], [1.561, 1.395, 14.527], [-11.176, 17.983, 14.524], [-0.459, 1.734, 13.062], [2.656, 2.64, 12.999], [-2.714, 4.004, 13.062], [0.322, 4.786, 13.003], [-4.874, 6.257, 13.021], [-1.816, 7.116, 12.997], [-7.209, 8.432, 13.033], [-4.097, 9.231, 13.045], [-9.319, 10.728, 12.997], [-6.292, 11.546, 13.043], [-11.622, 12.842, 13.028], [-8.511, 13.753, 13.048], [-13.793, 15.179, 13.016], [-10.818, 15.956, 13.048], [0.835, 3.063, 10.057], [0.0, 0.0, 10.057], [-1.392, 5.291, 10.057], [-2.228, 2.228, 10.057], [-3.62, 7.518, 10.057], [-4.455, 4.455, 10.057], [-5.848, 9.746, 10.057], [-6.683, 6.683, 10.057], [-8.075, 11.974, 10.057], [-8.911, 8.911, 10.057], [-10.303, 14.202, 10.057], [-11.138, 11.138, 10.057], [-12.531, 16.429, 10.057], [-13.366, 13.366, 10.057], [-0.928, 3.527, 8.608], [2.135, 4.363, 8.608], [-3.156, 5.755, 8.608], [-0.093, 6.59, 8.608], [-5.384, 7.983, 8.608], [-2.32, 8.818, 8.608], [-7.611, 10.21, 8.608], [-4.548, 11.046, 8.608], [-9.839, 12.438, 8.608], [-6.776, 13.273, 8.608], [-12.067, 14.666, 8.608], [-9.004, 15.501, 8.608], [1.3, 1.3, 8.608], [-11.231, 17.729, 8.608], [-0.464, 1.764, 7.146], [2.599, 2.599, 7.146], [-2.692, 3.991, 7.146], [0.371, 4.827, 7.146], [-4.92, 6.219, 7.146], [-1.856, 7.054, 7.146], [-7.147, 8.447, 7.146], [-4.084, 9.282, 7.146], [-9.375, 10.674, 7.146], [-6.312, 11.51, 7.146], [-11.603, 12.902, 7.146], [-8.54, 13.738, 7.146], [-13.83, 15.13, 7.146], [-10.767, 15.965, 7.146]]}}], "notes_on_the_results": {"notes": ["in the first cell, the contact's top layer has distorted, by up to 0.33 Å, as in a charge density wave that fits this cell or by the sheet's pull, while the slab's bottom was held flat, so the barriers include any change that this makes in the contact", "in the second cell, the contact's top layer has distorted, by up to 0.27 Å, as in a charge density wave that fits this cell or by the sheet's pull, while the slab's bottom was held flat, so the barriers include any change that this makes in the contact"]}, "run_times": ["starting structure from the learned potential PET-MAD, 2 runs (48 to 132 atoms): 32 to 64 s each on 16 vCPUs (AMD EPYC).", "r²SCAN+rVV10 relaxation in our DFT code (48 atoms): 408 s on 16 vCPUs (AMD EPYC).", "r²SCAN+rVV10 single point in our DFT code (48 atoms): 86 s on 16 vCPUs (AMD EPYC).", "r²SCAN+rVV10 single points on the whole and its two parts in our DFT code (48 atoms): 84 s on 16 vCPUs (AMD EPYC).", "r²SCAN+rVV10 relaxation in our DFT code (132 atoms): 3,279 s on 60 vCPUs (Intel Xeon).", "r²SCAN+rVV10 single point in our DFT code (132 atoms): 348 s on 60 vCPUs (Intel Xeon).", "r²SCAN+rVV10 single points on the whole and its two parts in our DFT code (132 atoms): 430 s on 60 vCPUs (Intel Xeon).", "single point in r²SCAN+rVV10, in our DFT code (30 atoms): 64 s on 8 vCPUs (AMD EPYC).", "single point in r²SCAN+rVV10, in our DFT code (84 atoms): 69 s on 16 vCPUs (AMD EPYC).", "HSE06 run on the free sheet of BiOBr for its spin–orbit shifts, without the coupling, started from r²SCAN, in our DFT code (6 atoms): 557 s on 16 vCPUs (Intel Xeon).", "HSE06 run on the free sheet of BiOBr for its spin–orbit shifts, with the coupling, started from r²SCAN, in our DFT code (6 atoms): 3,389 s on 16 vCPUs (Intel Xeon)."]}